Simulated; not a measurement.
{"formula": "Ag2HgGeS4", "space_group": "Pc", "property": "refractive index and optical absorption", "method": {"name": "r²SCAN by independent particles, moved to HSE06's gap, without excitons, local fields, phonons or spin–orbit coupling", "program": "dft", "known_error": "In our tests on 54 crystals with direct gaps over 1.2 eV, it missed the refractive index measured below the gap by 3% on average, while Abbe numbers were about a quarter too high, and absorption near the edge was often only half the measured."}, "notes": ["If p, d or f levels of Hg form a band edge, spin–orbit coupling mixes them, which can shrink the spread between polarisations.", "The onsets share the error of HSE06's gap. In our tests on 80 compounds of Cu or Ag, HSE06 missed the measured gap by 0.35 eV on average, and was usually too narrow.", "The remaining notes are on the crystal's structure and ground state.", "r²SCAN puts Cu's and Ag's filled d levels too high, so such a compound's gap is typically 0.6 to 1.1 eV too narrow, and can close."], "structure": {"cell": {"a": 6.661, "b": 6.928, "c": 10.405, "beta": 129.46}, "sites": [["Ag", "2a", 0, 0.1512, 0], ["Ag", "2a", 0.2283, 0.317, 0.7537], ["Hg", "2a", 0.7211, 0.3116, 0.2383], ["Ge", "2a", 0.491, 0.1822, 0.4975], ["S", "2a", 0.1596, 0.1835, 0.5001], ["S", "2a", 0.3676, 0.3322, 0.267], ["S", "2a", 0.6081, 0.1179, 0.9922], ["S", "2a", 0.8278, 0.3295, 0.7285]], "relaxed_in": "r²SCAN", "starting_structure": "a calculated one from the Materials Project"}, "values": {"refractive_index_at_long_wavelengths": 2.6, "electronic_permittivity": 6.75, "refractive_index_at_589_nm": 2.84, "refractive_index_at_589_nm_by_polarisation": {"nearly perpendicular to the ab plane": 2.79, "along b": 2.81, "at 6° from a": 2.91}, "birefringence_at_long_wavelengths": 0.053, "birefringence_at_589_nm": 0.119, "abbe_number": null, "onset_of_direct_absorption_at_1_per_μm_eV": 1.59, "onset_above_band_gap_eV": 0.05, "onset_of_direct_absorption_at_10_per_μm_eV": 2.8, "direct_absorption_at_589_nm_per_μm": 5.8, "efficiency_of_an_ideal_solar_cell_0.5_μm_thick_by_direct_absorption_percent": 29.4}, "ground_state": {"method": "r²SCAN", "program": "dft", "energy_above_hull_meV_per_atom": 0, "magnetic_order": "none"}, "notes_on_the_results": {"notes": ["Every transition is moved up by 0.67 eV, which makes the least direct gap 1.54 eV, as in HSE06. That is also its band gap.", "The transition across r²SCAN's least direct gap, at Γ, is allowed: its Kane energy 2|p|²/m is 1.78 eV, as a mean over polarisations. Another strong transition lies only 0.09 eV higher, and isn't counted.", "Some polarisation reaches 1 per μm at 1.55 eV, and at 1.67 eV all of them do, a spread of 0.12 eV. The first polarisation lies nearly perpendicular to the ab plane and the last along a, 89° apart.", "Up to 9 eV, the mean ε₂, smoothed, has peaks of 5.2 at 3.4 eV, 5.7 at 4.1 eV, 6.6 at 5.3 eV and 6.9 at 7.8 eV.", "Light of 589 nm lies above the direct gap, so the index there is the real part of a complex one, which we haven't tested and which can change fast with the wavelength. The mean index doesn't rise from 656 nm to 486, where it is 2.86 and 2.86, so it has no Abbe number.", "Sunlight (AM1.5G) offers 27.8 mA/cm² above the band gap of 1.54 eV, of which a film 500 nm thick on a mirror, with no reflection at its front, absorbs 25.8. With only the radiative loss of a perfect absorber with that gap, a film's efficiency would be 29.4%."]}, "run_times": {"this_property": ["HSE06 single point with band energies (16 atoms, 54 k-points, bands at 1 k-point): 39 s on 32 vCPUs (AMD EPYC).", "r²SCAN single point with independent-particle optics, 2 runs (16 atoms, 96 k-points): 37 s (1 k-point for the optics, 24 empty bands) and 7.2 min (69 empty bands) on 16 vCPUs (AMD EPYC).", "Together these used 2.4 vCPU-hours."]}}